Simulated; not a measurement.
{"formula": "Na3YU2Se6", "space_group": "C2/m", "property": "magnetic ordering temperature, exchange couplings and magnons", "method": {"name": "r²SCAN+rVV10 fit to collinear orders' energies, with a classical Monte Carlo", "program": "The DFT code and UppASD 6.0.2", "known_error": "Our tests had too few crystals with such spins to give its error."}, "notes": ["These values belong to the calculated collinear order, which may well not be the real one, and another order would have others.", "The couplings are from the energies of collinear orders, with the relaxed crystal held. 19 runs were made, in cells of up to 24 atoms. The k-meshes have 30 to 63 points.", "The Curie–Weiss temperature is much rougher than an ordering temperature, and can have the wrong sign where couplings compete.", "With the same couplings, quantum spins S would have mean-field and Curie–Weiss temperatures (S + 1)/S times as large as these classical ones.", "The remaining notes are on the crystal's structure and ground state.", "A partly filled 5f shell has several states in r²SCAN, and a calculation can end in one that is up to 0.1 eV per atom above the lowest, with another gap and another ranking of the magnetic orders.", "The ground state's moments on uranium are the spins alone, without the orbital moments that spin–orbit coupling brings. The real moments on uranium, and their order, may be quite different, or they may vanish.", "r²SCAN puts the filled 5f levels of uranium too high and the empty ones too low, so the real gap may be much wider than r²SCAN's.", "The ground state's band edges weren't searched for again with spin–orbit coupling, so its gap with that may be too wide. The ground state's two gaps alone don't show whether spin–orbit coupling has inverted the bands.", "With spin–orbit coupling a gap in r²SCAN+rVV10 is usually too narrow, unless the bands are inverted, so it needn't be nearer the real one than the gap without.", "r²SCAN+rVV10 can choose the wrong magnetic order, or give one to a crystal that really has none."], "caution": "Some of these results are doubtful; see the notes after them.", "values": {"neel_temperature_K": null}, "structure": {"cell": {"a": 7.256, "b": 12.567, "c": 7.292, "beta": 109.37}, "sites": [["Na", "2a", 0, 0, 0], ["Na", "4g", 0, 0.3328, 0], ["Y", "2d", 0, 0.5, 0.5], ["U", "4h", 0, 0.1667, 0.5], ["Se", "4i", 0.2521, 0, 0.7376], ["Se", "8j", 0.243, 0.3365, 0.7383]], "relaxed_in": "r²SCAN+rVV10", "starting_structure": "a calculated one from the Alexandria database"}, "ground_state": {"method": "r²SCAN+rVV10", "program": "dft", "energy_above_hull_meV_per_atom": 6, "magnetic_order": "antiferromagnetic"}, "notes_on_the_results": {"notes": ["Those differ slightly, which adds to the error of any difference between the runs, and can by itself fail a check.", "The fit is too poor for any of the figures below to be given as a value. Such a misfit comes from couplings of more than two spins, from orbitals that are filled differently in different orders, or from longer couplings than could be fitted.", "They are fitted to E = −Σ J e·e over pairs of unit vectors, so a positive J favours parallel spins. There are 7 couplings, out to 8.4 Å, which take in those of longer bonds. Of the couplings, 3 are too small to tell from none, and taken as none. The fit has no separate term for one bond within that reach, at 8.38 Å, so its coupling is either missing or taken in by others. The fit misses the energies by 1.9 meV per spin, where those energies span 22 meV per spin. The spins are U 3.0 μB, by the orders' net moments. Spin–orbit coupling is left out, and the functional describes the f moments of U badly, so what follows may be far from the truth.", "The chief couplings in meV, each with the first atom's number of such neighbours and how their spins lie: U–U +7.45 (1 at 4.19 Å, parallel), +5.71 (2 at 4.19 Å, half opposed), +4.08 (2 at 7.26 Å, opposed), −2.55 (1 at 8.38 Å, opposed).", "All of one atom's couplings add up to: U +1.83 meV. In such a sum each counts as positive where it favours this order. In the model, parallel spins lie 11 meV per spin below this order, with the structure held.", "Cooled in UppASD, the model ends in a spiral or canted state, 11 meV per spin below this order. That gain is 92.6% of the cooled state's energy. In that state the U–U pairs at 4.19 Å that are opposed in this order have a mean cosine of +0.91, and the U–U pairs at 7.26 Å that are opposed in this order have a mean cosine of +1.00.", "In a classical Monte Carlo (UppASD) the cooled state orders at 16 K, against 95 K in mean field. That state isn't the collinear order that was calculated. In one direction its order has next to no stiffness, since its layers or chains are hardly coupled or since couplings cancel, and a lone layer or chain of such spins never quite orders. So the Monte Carlo's figure is only an estimate: the temperature at which the order spreads across the finite sample that was simulated, or across one of its layers. Whether and where the real crystal orders would depend on its anisotropy and on quantum fluctuations, which are left out. The Curie–Weiss temperature is +95 K for these classical spins."]}, "run_times": {"this_property": ["r²SCAN+rVV10 single point, 8 runs (24 atoms, 32 k-points, spin-polarised): 40 s to 4.7 min each on 16 vCPUs (Intel Xeon), summing to 15 min.", "r²SCAN+rVV10 single point, 11 runs (spin-polarised): from 75 s (12 atoms, 63 k-points) to 3.8 min (24 atoms, 32 k-points) on 16 vCPUs, summing to 25 min.", "UppASD, classical Heisenberg Monte Carlo temperature scan with the model's ground state (4 spins and 12 couplings per cell, supercells of some thousands of spins): 83 s on 16 vCPUs (AMD EPYC).", "Together these used 11 vCPU-hours."]}}